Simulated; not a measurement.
{"formula": "LaBiO2S", "space_group": "P3m1", "property": "phonon spectrum", "method": {"name": "harmonic phonons by finite displacements in r²SCAN", "program": "Our DFT code for the forces and phonopy 4.13 for the interpolation, with our own scripts for the force constants and sums", "known_error": "In our tests of r²SCAN, 11 of 136 crystals with a measured structure had an imaginary mode, and in 7 crystals whose lowest mode was at 20i to 73i cm⁻¹, VASP's lay within 9 cm⁻¹ of it."}, "notes": ["The LO–TO splitting is from Born charges and ε∞ found by perturbation theory in our DFT code with r²SCAN.", "The optical frequencies at Γ are without the shift of the longitudinal modes.", "The zone's boundary is listed only where a wave doubles the cell.", "A negative frequency is an imaginary one.", "Wavevectors q are in the reciprocal axes of the conventional cell.", "The vibrations are calculated without spin–orbit coupling, which can shift them with such heavy atoms.", "The remaining notes are on the crystal's structure and ground state.", "Without spin–orbit coupling, the gap in r²SCAN of a compound of Pb, Bi or Po can be far wider than the real one, as it is in PbTe and Bi₂Te₃.", "With spin–orbit coupling a gap in r²SCAN is usually too narrow, so it needn't be nearer the real one than the gap without."], "caution": "Some of these results are doubtful; see the notes after them.", "values": {"has_imaginary_modes": true, "most_imaginary_frequency_cm-1": -30, "most_imaginary_at": "q = (1/3, 1/3, 1/3)", "highest_frequency_cm-1": 507, "optical_frequencies_at_gamma_cm-1": [71, 71, 156, 165, 165, 193, 267, 267, 345, 345, 370, 403], "highest_longitudinal_frequency_at_gamma_cm-1": 506, "frequencies_at_zone_boundary_cm-1": {"A": [40, 40, 75, 75, 92, 139, 157, 157, 266, 266, 297, 344, 344, 377, 507], "M": [43, 74, 98, 104, 143, 150, 180, 185, 208, 212, 281, 318, 343, 379, 463], "L": [43, 69, 86, 86, 148, 168, 185, 196, 203, 207, 277, 314, 345, 385, 461]}, "dispersion_cm-1": {"(ζ, 0, 0)": {"ζ = 0": [0, 0, 0, 71, 81, 156, 165, 193, 217, 267, 332, 345, 370, 403, 437], "ζ = 1/8*": [29, 32, 54, 73, 97, 154, 167, 186, 217, 260, 315, 343, 367, 403, 442], "ζ = 1/4": [46, 55, 75, 91, 130, 152, 164, 177, 214, 238, 289, 345, 352, 397, 452], "ζ = 3/8*": [43, 67, 88, 106, 140, 153, 171, 180, 207, 219, 277, 332, 346, 387, 459], "ζ = 1/2": [43, 74, 98, 104, 143, 150, 180, 185, 208, 212, 281, 318, 343, 379, 463]}, "(ζ, ζ, 0)": {"ζ = 0": [0, 0, 0, 71, 81, 156, 165, 193, 217, 267, 332, 345, 370, 403, 437], "ζ = 1/6*": [50, 60, 90, 96, 137, 151, 172, 182, 205, 233, 284, 337, 351, 396, 452], "ζ = 1/4": [47, 72, 96, 111, 143, 166, 169, 188, 200, 213, 278, 316, 353, 389, 456], "ζ = 1/3*": [5, 70, 90, 119, 145, 165, 166, 197, 204, 213, 286, 296, 355, 390, 457], "ζ = 1/2": [43, 74, 98, 104, 143, 150, 180, 185, 208, 212, 281, 318, 343, 379, 463]}, "(0, 0, ζ)": {"ζ = 0": [0, 0, 0, 71, 71, 165, 165, 175, 267, 267, 293, 345, 345, 378, 506], "ζ = 1/8*": [16, 16, 29, 71, 71, 164, 164, 171, 267, 267, 294, 345, 345, 378, 506], "ζ = 1/4*": [29, 29, 56, 72, 72, 161, 161, 161, 267, 267, 295, 345, 345, 377, 507], "ζ = 3/8*": [37, 37, 74, 74, 80, 147, 158, 158, 266, 266, 297, 345, 345, 377, 507], "ζ = 1/2": [40, 40, 75, 75, 92, 139, 157, 157, 266, 266, 297, 344, 344, 377, 507]}}, "density_of_states": {"bin_width_cm-1": 40, "percent_of_modes": [2, 13, 12, 11, 18, 9, 4, 6, 11, 7, 0, 6, 0], "percent_imaginary": 0.4}, "mean_frequency_cm-1": null, "zero_point_energy_meV_per_atom": null, "vibrational_entropy_J_per_K_mol_atoms": null, "isochoric_heat_capacity_J_per_K_mol_atoms": null}, "structure": {"cell": {"a": 4.018, "c": 6.871}, "sites": [["La", "1a", 0, 0, 0], ["Bi", "1b", "1/3", "2/3", 0.4392], ["O", "1a", 0, 0, 0.3504], ["O", "1b", "1/3", "2/3", 0.1002], ["S", "1c", "2/3", "1/3", 0.7193]], "relaxed_in": "r²SCAN", "starting_structure": "a calculated one from the Open Quantum Materials Database"}, "ground_state": {"method": "r²SCAN", "program": "our DFT code", "energy_above_hull_meV_per_atom": 55, "magnetic_order": "none"}, "notes_on_the_results": {"notes": ["The force constants are from frozen waves at 8 distinct wavevectors, on a superlattice that is at least 13 Å across. One more wave was calculated, where the interpolation was imaginary.", "There are imaginary modes at 1 of the 9 wavevectors that were calculated. The lowest calculated mode is 30i cm⁻¹ at q = (1/3, 1/3, 1/3). It has 54% of its kinetic energy on Bi and 36% on O, and moves the atoms mostly perpendicular to c. O moves furthest. So the crystal would distort at 0 K, unless zero-point motion prevents it. Heat can make such a structure stable, which harmonic phonons can't show. The interpolation between the waves goes down to 64i cm⁻¹, which may be its own error.", "At q = (1/3, 1/3, 1/3) it gave 56i, and a frozen wave 30i.", "The sums over the modes don't count as values, since they need every mode to be real. With every imaginary mode, which is 0.4% of all, taken as a real one of the same size, the sums over the zone give a mean frequency of 212 cm⁻¹, a zero-point energy of 39.4 meV per atom, and at 298 K an entropy of 30.9 and a heat capacity of 22.4 J/(K·mol of atoms). The lowest gap in the spectrum runs from 267 to 276 cm⁻¹.", "The dispersion's lines are in the reciprocal axes of the conventional cell, and run from Γ up to the wave that doubles the primitive cell. A point with * is interpolated, which is least sure for the lowest branches, and can make a real mode imaginary. At ζ = 0 the longitudinal modes have their shift for that direction. Here the interpolation may well make the lowest modes too soft."]}, "run_times": {"this_property": ["Our DFT code, r²SCAN single point, 47 runs: from 11 s (5 atoms, 192 k-points) to 56 s (15 atoms, 4×4×4 k-mesh) on 4 vCPUs (Intel Xeon), summing to 28 min.", "Our DFT code, r²SCAN single point, 36 runs (20 atoms, 48 k-points): 15 to 37 s each on 16 vCPUs (Intel Xeon), summing to 15 min.", "Our DFT code, r²SCAN DFPT permittivity and Born charges with their ground state (5 atoms, 144 k-points, further k-points of its own for the field's response): 16 s on 4 vCPUs (Intel Xeon).", "phonopy, phonon spectrum and thermal properties from given force constants (5 atoms): 1 s on 4 vCPUs (AMD EPYC).", "phonopy, phonon density of states from given force constants (5 atoms): 2 s on 4 vCPUs (AMD EPYC).", "phonopy, phonon dispersion from given force constants (5 atoms): 2 s on 4 vCPUs (AMD EPYC).", "Together these used 6.0 vCPU-hours."]}}